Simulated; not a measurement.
{"formula": "Sc2CuSb4", "space_group": "P-4m2", "property": "Mössbauer parameters", "of": {"nucleus": "121Sb"}, "method": {"name": "r²SCAN", "program": "dft", "known_error": "In our tests its isomer shifts missed 16 measured ones by 0.5 mm/s on average, and its quadrupole couplings missed 83 measured ones of various elements, three of them Sb's, by 10% in the median."}, "notes": ["The parameters are for atoms at rest. Velocities are for the γ ray of 37.13 keV. The coupling is eQVzz, for the ground level's tabulated quadrupole moment Q of −543 mb (Stone, IAEA, INDC(NDS)-0833, 2021). A site's number counts its element's sites in the structure's order.", "The isomer shift is against InSb, from the density at the nucleus by a straight line that is fitted to the measured shifts of 16 sites. In our tests that line put InSb itself at +0.47 mm/s, and not at zero. How well it ranks similar crystals hasn't been tested.", "Spin–orbit coupling is left out, which can move the gradients at and beside Sb. In our tests it moved some heavy elements' by next to nothing, and Bi's in Bi₂Se₃ by over half."], "structure": {"cell": {"a": 4.232, "c": 9.036}, "sites": [["Sc", "2g", 0, 0.5, 0.239], ["Cu", "1a", 0, 0, 0], ["Sb", "1c", 0.5, 0.5, 0.5], ["Sb", "1d", 0, 0, 0.5], ["Sb", "2g", 0, 0.5, 0.8508]], "relaxed_in": "r²SCAN", "starting_structure": "a calculated one, made by putting other elements into a structure from the Materials Project or the Crystallography Open Database and relaxing it with the learned potential PET-OMat"}, "values": {"sites": {"Sb1": {"isomer_shift_mm_per_s": -1.51, "quadrupole_coupling_mm_per_s": 12.09, "Vzz_1e21_V_per_m2": -27.6, "asymmetry": 0, "Vzz_axis": "along c"}, "Sb2": {"isomer_shift_mm_per_s": -1.5, "quadrupole_coupling_mm_per_s": 12.51, "Vzz_1e21_V_per_m2": -28.5, "asymmetry": 0, "Vzz_axis": "along c"}, "Sb3": {"isomer_shift_mm_per_s": 0.63, "quadrupole_coupling_mm_per_s": -6.5, "Vzz_1e21_V_per_m2": 14.8, "asymmetry": 0.31, "Vzz_axis": "along c"}}, "mean_isomer_shift_mm_per_s": -0.44}, "ground_state": {"method": "r²SCAN", "program": "dft", "energy_above_hull_meV_per_atom": 71, "magnetic_order": "none"}, "notes_on_the_results": {"notes": ["By Löwdin's projections, Sb1's valence shell holds 1.71 s and 3.43 p electrons, of which the p orbital along the axis of Vzz holds 1.37 electrons, and the two across it 1.03 each on average; Sb2's valence shell holds 1.71 s and 3.44 p electrons, of which the p orbital along the axis of Vzz holds 1.38 electrons, and the two across it 1.03 each on average; Sb3's valence shell holds 1.68 s and 3.89 p electrons, of which the p orbital along the axis of Vzz holds 1.21 electrons, and the two across it 1.34 each on average. These counts move charge from anions to cations, so they compare only between sites with like neighbours, and to about 0.03 electron. In our tests such counts followed large changes of a gradient, but not always those of about 10%. In a few test crystals an s electron was worth about −19 mm/s of shift, and a p electron +1."]}, "run_times": {"this_property": ["r²SCAN single point with electric field gradients (7 atoms, 2,352 k-points): 19 s on 16 vCPUs (AMD EPYC).", "r²SCAN single point with electric field gradients (7 atoms, 1,152 k-points): 35 s on 4 vCPUs (AMD EPYC).", "r²SCAN single point (7 atoms, 576 k-points): 24 s on 4 vCPUs (AMD EPYC).", "Together these used 9.0 vCPU-minutes."]}}